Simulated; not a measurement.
{"formula": "AgCdBr4", "space_group": "P2/m", "property": "band gap", "method": {"name": "HSE06, without phonons or spin–orbit coupling", "program": "dft", "known_error": "We have no test on such magnets, and in our tests on 44 magnetic insulators of 3d metals HSE06 missed the measured gap by 0.7 eV on average."}, "notes": ["Whether the gap is direct is judged in the zone of the magnetic cell, which is twice as large as the crystal's primitive cell and folds its bands.", "The remaining notes are on the crystal's structure and ground state.", "r²SCAN+rVV10 can choose the wrong magnetic order, or give one to a crystal that really has none."], "caution": "The crystal's structure or ground state is in some doubt; see the notes after the results.", "values": {"band_gap_eV": 0.93, "gap_type": "indirect", "least_direct_gap_eV": 1.07, "sizes_of_the_largest_moments_within_atomic_spheres_μB": {"Ag": 0.32, "Br": 0.26}}, "structure": {"cell": {"a": 6.164, "b": 3.87, "c": 7.083, "beta": 96.18}, "sites": [["Ag", "1a", 0, 0, 0], ["Cd", "1f", 0, 0.5, 0.5], ["Br", "2m", 0.2653, 0, 0.6646], ["Br", "2n", 0.2429, 0.5, 0.1658]], "relaxed_in": "r²SCAN+rVV10", "starting_structure": "a calculated one from the Alexandria database"}, "ground_state": {"method": "r²SCAN+rVV10", "program": "dft", "energy_above_hull_meV_per_atom": 31, "band_gap_eV": 0.26, "magnetic_order": "antiferromagnetic", "kind_of_order_is_decided_in_this_method": false}, "notes_on_the_results": {"notes": ["The remaining notes are on the crystal's structure and ground state.", "The magnetic order is undecided, since the lowest states are too close to rank with confidence.", "The gap depends on the order: in r²SCAN+rVV10 and on the same k-points, another state, with a net moment of 1.0 μB per formula unit, has a gap that is 0.10 eV narrower."]}, "run_times": {"this_property": ["HSE06 single point with band energies, 2 runs (12 atoms, 24 k-points, spin-polarised): 68 s (bands at 11 k-points) and 77 s (bands at 14 k-points) on 16 vCPUs (Intel Xeon).", "PBEsol+U single point (12 atoms, 8 k-points, spin-polarised): 19 s on 4 vCPUs (Intel Xeon).", "HSE06 single point (12 atoms, 24 k-points, spin-polarised): 36 s on 16 vCPUs (Intel Xeon).", "Together these used 50 vCPU-minutes."]}}